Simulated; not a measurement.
{"subject": "Diffusion of one Zr adatom on bare AlN(10-10)", "series": ["Adatoms on bare AlN(10-10), in which the adatom changes", "Zr adatoms on bare faces of compounds and semiconductors, in which the substrate changes"], "substrate": "The cell has Al₄₈N₄₈ and one adatom, in 10.56 × 9.95 Å at 118°, and is 24.4 Å high. The slab was cut from the bulk crystal, with 4 bilayers and a bare, relaxed back. The lowest 2 are held. Its lattice constants are r²SCAN+rVV10's. The clean slab was relaxed in each semilocal method, also from one random shake, which found nothing lower by over 0.02 eV.", "method": {"r²SCAN+rVV10": "Plane-wave PAW in the DFT code, with a cutoff of 510 eV (the middle of a smooth one), 2 × 2 k-points centred on Γ, Gaussian smearing of 0.01 eV extrapolated to zero, and a dipole correction. Spin is collinear, with a free moment. Each site and saddle is converged to 0.03 eV/Å on DFT's own forces, and each saddle's DFT curvature along its path is negative or nearly zero, unless a doubt says otherwise. Forces had an SCF tolerance of 1e-6 eV an atom, which is looser than the default. Each energy had the default, and the program's search for lower electronic states.", "rev-vdW-DF2": "Converged in the same way in the same cell, with a cutoff of 510 eV. Its points began at r²SCAN+rVV10's, and it had no search of its own for other sites or paths.", "PBEsol": "Converged in the same way in the same cell, with a cutoff of 510 eV. Its points began at r²SCAN+rVV10's, and it had no search of its own for other sites or paths.", "HSE06+D3(BJ)": "Single points on r²SCAN+rVV10's structures, at 510 eV, with the search for lower electronic states. D3 has its published weights, under which its coefficients can jump along a path, so the barriers are HSE06's without it. Only each route's highest saddle was repeated.", "search": "The learned potential PET-MAD-S v1.6.0 and then PET-OMat-S v1.0.0, corrected to this case's 47 r²SCAN+rVV10 points, proposed the structures. From 14 unlike places it found 2 sites and traced 5 paths between sites. Exchange with the surface's atoms isn't covered. Every energy here is DFT's, but which sites a saddle joins, and the stability of each point in other directions, rest on that corrected potential. Routes that stop at a minimum beneath the surface weren't sought.", "left_out": "The energies have no zero-point or thermal part, and no spin–orbit coupling. The cell is neutral, and the surface has no defects but those named."}, "known_errors": ["Against 87 measured barriers on flat faces, mostly of metals, r²SCAN+rVV10's median error is 26% (0.08 eV), more often too high than too low, which misses our mark of 20%. Between cases that share an adatom or a substrate and differ by over 0.1 eV, it has the right order in 169 of 186 pairs, with a mean error of 47% of the mean difference. The measurements have errors too, and those of different laboratories sometimes differ severalfold. Only 9 of them aren't on metals (Ge(001), Si(001), TiO2(110), graphene), and there the median error is 31% (0.09 eV), or 26% in PBEsol.", "Against 26 measured adsorption energies of metal atoms, nearly all on metals, r²SCAN+rVV10's median error is 26% (0.53 eV; always guessing the measured median gives 15%), and it binds too strongly in 21. That misses our mark of 10%.", "A harder search from other starts, begun on another potential, was made for 19 random cases of this sort (4 slower ones, on the less symmetric faces above all, had not ended, and may do worse). It changed 1 of 18 barriers by over 0.03 eV (+0.12 eV), and 3 more had a value in only one of the searches. Rearranged structures are only met by chance, and it met one over 0.1 eV below the usual search's lowest in 4 of those cases. In one its lowest site was 0.1 eV (3%) lower.", "Thicker or wider slabs of this sort weren't tried with an adatom."], "meanings": "An adsorption energy is from the clean slab and the free atom, and is negative where the atom binds. A barrier for hopping is the highest saddle on the lowest route that was found from the adatom's lowest site to a copy of it, less that site's energy. A structure counts as rearranged, and not as a site, if an atom of the slab has left its place, or if the adatom lies over 2 Å below where it would touch the slab from above (by covalent radii).", "doubts": ["Some of these results are doubtful; see the notes after them."], "energies_eV": {"barrier for hopping, in the easiest direction": {"r²SCAN+rVV10": 0.93, "rev-vdW-DF2": 1.018, "PBEsol": 1.157, "HSE06": 0.891}, "barrier for hopping, in any other direction": {"r²SCAN+rVV10": 2.786, "rev-vdW-DF2": 3.131, "PBEsol": 3.271, "HSE06": 2.819}, "adsorption energy": {"r²SCAN+rVV10": -4.52, "rev-vdW-DF2": -4.859, "PBEsol": -5.188, "HSE06+D3(BJ)": -4.717}}, "agreement_between_methods": ["The barrier for hopping spans 0.266 eV among these 4 methods, or 27% of their mean size.", "The adsorption energy spans 0.668 eV among these 4 methods, or 14% of their mean size.", "They agree on the sign of each energy that more than one of them gives."], "rates_per_second": {"about": "At 25, 100, 250 and 400 °C, for crossing one copy of that saddle from the site that its barrier counts from, by transition-state theory with no tunnelling or recrossing. Every method takes r²SCAN+rVV10's prefactors, which treat the adatom alone, on a held slab, as a quantum harmonic oscillator. The prefactors haven't been checked against measurements, and an error of 0.1 eV in a barrier changes a rate 49-fold at 25 °C and 5.6-fold at 400 °C.", "hopping, in the easiest direction": {"prefactor": "8.7e12, 8.7e12, 8.6e12, 8.6e12 (from vibrations of 4.4, 4.5 and 7.6 THz at the site, and 2.1 and 8.2 THz across the saddle)", "r²SCAN+rVV10": "1.7e-3, 2.4e0, 9.4e3, 9.3e5", "rev-vdW-DF2": "5.4e-5, 1.5e-1, 1.3e3, 2.0e5", "PBEsol": "2.4e-7, 2.0e-3, 6.1e1, 1.9e4", "HSE06": "7.6e-3, 8.0e0, 2.2e4, 1.8e6", "fastest_over_slowest": "3.1e4, 3.9e3, 3.7e2, 98"}, "hopping, in any other direction": {"prefactor": "2.0e13, 1.9e13, 1.8e13, 1.8e13 (from vibrations of 4.4, 4.5 and 7.6 THz at the site, and 2.4 and 3.4 THz across the saddle)", "r²SCAN+rVV10": "1.6e-34, 4.5e-25, 2.7e-14, 2.5e-8", "rev-vdW-DF2": "2.3e-40, 9.8e-30, 1.3e-17, 6.6e-11", "PBEsol": "1.0e-42, 1.3e-31, 5.7e-19, 5.9e-12", "HSE06": "4.4e-35, 1.6e-25, 1.3e-14, 1.4e-8", "fastest_over_slowest": "1.6e8, 3.6e6, 4.7e4, 4.3e3"}}, "routes_in_r²SCAN+rVV10": {"barrier for hopping, in the easiest direction": "The route runs along [1-210]. On the corrected potential the route has 1 move, of 3.1 Å, and advances by (-2.7, -1.5) Å.", "barrier for hopping, in any other direction": "The route runs across [1-210]. On the corrected potential the route has 2 moves, of 4.4 and 0.6 Å, and advances by (2.3, -4.4) Å."}, "sites_and_saddles_in_r²SCAN+rVV10": {"lowest site": {"nearest_neighbours_A": "2 N at 2.07, 1 Al at 2.69, 2 Al at 2.77", "height_over_the_clean_slab's_outermost_atom_A": 1.57, "most_displaced_atom_of_the_slab": "Al, by 0.37 Å", "adatom's_Bader_charge_e": 1.02, "adatom's_Hirshfeld_moment_muB": 0.88, "cell's_moment_muB": 2.0, "highest_filled_and_lowest_empty_level_at_the_sampled_k_points_from_the_vacuum_eV": {"r²SCAN+rVV10": [-3.69, -2.74], "HSE06+D3(BJ)": [-3.77, -2.45]}, "atoms_around_the_adatom_A": "Zr 0.00 0.00 0.00; N 1.18 0.82 -1.49; N -1.34 -0.52 -1.49; Al -0.37 0.69 -2.58; Al 2.16 -0.92 -1.48; Al -0.43 -2.31 -1.48; N 1.12 -2.10 -2.50; N -1.25 2.33 -2.48; Al 2.38 2.07 -2.30; Al -3.05 -0.83 -2.30; Al -0.23 3.68 -1.70; Al -2.93 2.24 -1.70"}, "saddle of the hop in the easiest direction": {"energy_over_the_lowest_site_eV": 0.93, "nearest_neighbours_A": "1 N at 1.91", "height_over_the_clean_slab's_outermost_atom_A": 1.82, "most_displaced_atom_of_the_slab": "Al, by 0.41 Å", "adatom's_Bader_charge_e": 0.92, "adatom's_Hirshfeld_moment_muB": 0.82, "highest_filled_and_lowest_empty_level_at_the_sampled_k_points_from_the_vacuum_eV": {"r²SCAN+rVV10": [-3.34, -2.62], "HSE06+D3(BJ)": [-3.46, -2.4]}, "adatom's_rough_share_of_the_motion_along_the_path": 0.95, "atoms_around_the_adatom_A": "Zr 0.00 0.00 0.00; N 0.17 -0.32 -1.87; Al 1.11 -2.08 -1.71; Al 1.29 1.00 -2.69; Al -1.55 -0.51 -2.69; Al -1.33 2.49 -1.75; N 2.86 1.14 -1.79; N -2.55 -1.75 -1.79; N 0.34 2.62 -2.68; N -2.38 1.17 -2.68; N 2.69 -1.77 -2.66; N -0.03 -3.22 -2.66"}, "saddle of the hop in another direction": {"energy_over_the_lowest_site_eV": 2.786, "nearest_neighbours_A": "2 Al at 2.83", "height_over_the_clean_slab's_outermost_atom_A": 2.16, "most_displaced_atom_of_the_slab": "Al, by 0.07 Å", "adatom's_Bader_charge_e": 0.24, "adatom's_Hirshfeld_moment_muB": 3.02, "cell's_moment_muB": 4.0, "highest_filled_and_lowest_empty_level_at_the_sampled_k_points_from_the_vacuum_eV": {"r²SCAN+rVV10": [-3.87, -2.69], "HSE06+D3(BJ)": [-4.07, -2.67]}, "adatom's_rough_share_of_the_motion_along_the_path": 0.94, "atoms_around_the_adatom_A": "Zr 0.00 0.00 0.00; Al -1.59 -0.38 -2.31; Al 1.21 1.11 -2.31; N 0.14 -0.26 -3.00; N -2.39 1.20 -2.15; N 0.34 2.66 -2.15; Al 1.04 -1.93 -2.93; N -0.05 -3.18 -2.15; N 2.68 -1.72 -2.15; Al -1.30 2.44 -2.93"}}, "clean_surface": {"band_edges_on_a_Γ_centred_2x2_mesh_from_the_vacuum_eV": {"r²SCAN+rVV10": [-5.83, -2.68], "HSE06+D3(BJ)": [-6.3, -2.43]}, "the_same_at_the_k_points_of_the_adatom's_runs,_which_can_miss_the_edges": {"r²SCAN+rVV10": [-5.83, -2.68], "HSE06+D3(BJ)": [-6.3, -2.43]}}, "free_atom": {"moment_muB": {"r²SCAN+rVV10": 4.0, "rev-vdW-DF2": 2.0, "PBEsol": 4.0, "HSE06+D3(BJ)": 4.0}, "note": "Each is that method's lowest state, while the real atom has 2 unpaired electrons (by ASE's table)."}, "notes_on_the_results": {"doubts": ["For the saddle of the hop in the easiest direction, the program warned in r²SCAN+rVV10 that it couldn't confirm the electronic state as the lowest.", "In r²SCAN+rVV10 the spin differs between a site and its saddle. The barrier assumes that it changes freely, and a crossing of the two states elsewhere on the path could lie higher.", "In r²SCAN+rVV10 and HSE06+D3(BJ) the spin differs between a site and its saddle. The barrier assumes that it changes freely, and a crossing of the two states elsewhere on the path could lie higher."]}, "run_times": ["r²SCAN+rVV10 relaxation of a clean slab (96 atoms): 56 s on 16 vCPUs (AMD EPYC).", "search for sites and paths on the learned potential PET-MAD-S v1.6.0 (97 atoms): 284 s on 8 vCPUs (Intel Xeon).", "r²SCAN+rVV10 single points that steer the search in the DFT code, 7 runs (97 atoms): 163 to 327 s each on 16 vCPUs (AMD EPYC, AMD EPYC 9755, Intel Xeon).", "search for sites and paths on the learned potential PET-OMat-S v1.0.0, corrected to the DFT points so far, 5 runs (97 atoms): 148 to 527 s each on 8 vCPUs (AMD EPYC, Intel Xeon).", "r²SCAN+rVV10 points that settle a minimum, and its search for lower states, in the DFT code, 3 runs (97 atoms): 975 to 1,307 s each on 16 vCPUs (Intel Xeon).", "r²SCAN+rVV10 points that settle a saddle, and its search for lower states, in the DFT code, 2 runs (97 atoms): 478 to 788 s each on 16 vCPUs (Intel Xeon).", "r²SCAN+rVV10 single point of a clean slab, with the search for lower states, in the DFT code (96 atoms): 42 s on 16 vCPUs (AMD EPYC).", "r²SCAN+rVV10 states of a free atom in the DFT code (1 atoms): 112 s on 8 vCPUs (AMD EPYC).", "r²SCAN+rVV10 single point of a clean slab, for its band edges, in the DFT code (96 atoms): 10 s on one H200.", "r²SCAN+rVV10 single points for the adatom's vibrations in the DFT code, 3 runs (97 atoms): 320 to 454 s each on 16 vCPUs (AMD EPYC 9755, Intel Xeon).", "rev-vdW-DF2 relaxation of a clean slab, 2 runs (96 atoms): 24 to 69 s each on 16 vCPUs (AMD EPYC).", "rev-vdW-DF2 single point of a clean slab, with the search for lower states, in the DFT code (96 atoms): 47 s on 16 vCPUs (AMD EPYC).", "rev-vdW-DF2 states of a free atom in the DFT code (1 atoms): 83 s on 8 vCPUs (AMD EPYC).", "rev-vdW-DF2 points that settle a minimum, and its search for lower states, in the DFT code (97 atoms): 226 s on 16 vCPUs (AMD EPYC).", "rev-vdW-DF2 points that settle a saddle, and its search for lower states, in the DFT code, 2 runs (97 atoms): 301 to 1,547 s each on 16 vCPUs (Intel Xeon).", "PBEsol relaxation of a clean slab, 2 runs (96 atoms): 17 to 50 s each on 16 vCPUs (AMD EPYC).", "PBEsol single point of a clean slab, with the search for lower states, in the DFT code (96 atoms): 44 s on 16 vCPUs (AMD EPYC).", "PBEsol states of a free atom in the DFT code (1 atoms): 55 s on 8 vCPUs (AMD EPYC).", "PBEsol points that settle a minimum, and its search for lower states, in the DFT code (97 atoms): 160 s on 16 vCPUs (AMD EPYC).", "PBEsol points that settle a saddle, and its search for lower states, in the DFT code, 2 runs (97 atoms): 206 to 525 s each on 16 vCPUs (AMD EPYC).", "HSE06+D3(BJ) single point of a clean slab, with the search for lower states, in the DFT code (96 atoms): 28 s on one H100.", "HSE06+D3(BJ) states of a free atom in the DFT code (1 atoms): 553 s on 8 vCPUs (Intel Xeon).", "HSE06+D3(BJ) single point of a clean slab, for its band edges, in the DFT code (96 atoms): 8 s on one H100.", "HSE06+D3(BJ) single points, with the search for lower states, in the DFT code (97 atoms): 113 s on one H100."]}